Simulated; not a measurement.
{"formula": "CrO(PO4)", "space_group": "P-1", "property": "relaxed structure and formation energy", "method": {"name": "r²SCAN+U (U = 1 eV on Cr)", "program": "dft", "known_error": "On oxides and halides with a U in our tests, it missed measured formation enthalpies by 0.03 eV per atom and volumes by 1% on average. Its competing phases and elements may have used any of our builds. Put on one zero, their energies agreed within 0.13 meV per atom in nine of ten, but about one magnetic run in fifty ended in another state."}, "notes": ["A learned potential took the relaxation's first steps, and DFT finished it. No distortion of lower symmetry was looked for, except any that an order of spins or orbitals brings, so the crystal may be unstable against one.", "The hull is built from a list of measured and predicted phases of these elements, in the same method. Most of those were relaxed by a learned potential and then loosely by DFT, which in a few left the potential's cell as it was.", "The energies of the metals with a U, and of O₂, F₂ and Cl₂, each have a shift that is fitted to measured formation enthalpies.", "A label such as Cr1 counts that element's sites, in the structure's order.", "The formation energy is relative to Cr's fitted energy, black P (measured enthalpies usually start from red P or else from white P, which lies higher) and O₂'s fitted energy.", "Its gap is called direct or indirect in the zone of the magnetic cell, which is twice as large as the crystal's primitive cell and folds its bands.", "In our tests on oxides, the gap in r²SCAN with a U missed measured ones by 0.5 eV on average, and was about as often too wide as too narrow.", "r²SCAN+U can choose the wrong magnetic order, or give one to a crystal that really has none."], "caution": "Some of these results are doubtful; see the notes after them.", "structure": {"cell": {"a": 6.898, "b": 7.202, "c": 7.195, "alpha": 86.93, "beta": 67.88, "gamma": 90.01}, "sites": [["Cr", "2i", 0.1893, 0.2799, 0.0438], ["Cr", "2i", 0.3021, 0.7838, 0.4415], ["P", "2i", 0.0394, 0.0901, 0.732], ["P", "2i", 0.4682, 0.4089, 0.264], ["O", "2i", -0.0054, 0.3621, 0.2009], ["O", "2i", 0.0428, 0.8196, 0.4213], ["O", "2i", 0.1169, 0.2502, 0.8213], ["O", "2i", 0.1371, 0.0248, 0.1043], ["O", "2i", 0.2276, 0.9674, 0.6299], ["O", "2i", 0.2896, 0.545, 0.3593], ["O", "2i", 0.3441, 0.4913, 0.8987], ["O", "2i", 0.3785, 0.2577, 0.172], ["O", "2i", 0.4596, 0.8806, 0.2482], ["O", "2i", 0.4692, 0.6897, 0.5755]], "relaxed_in": "r²SCAN+U (U = 1 eV on Cr)", "before_relaxation": {"source": "a calculated one from the Alexandria database", "space_group": "P-1", "cell": {"a": 7.051, "b": 7.273, "c": 7.424, "alpha": 87.15, "beta": 69.94, "gamma": 89.95}, "sites": [["Cr", "2i", 0.1947, 0.2797, 0.0399], ["Cr", "2i", 0.2977, 0.7833, 0.4477], ["P", "2i", 0.0352, 0.0852, 0.7358], ["P", "2i", 0.4722, 0.4136, 0.2608], ["O", "2i", 0.006, 0.3706, 0.188], ["O", "2i", 0.0465, 0.8202, 0.4135], ["O", "2i", 0.1181, 0.2425, 0.8228], ["O", "2i", 0.1371, 0.0261, 0.109], ["O", "2i", 0.2147, 0.9589, 0.6403], ["O", "2i", 0.2968, 0.5476, 0.3527], ["O", "2i", 0.3496, 0.4848, 0.8927], ["O", "2i", 0.3822, 0.262, 0.1703], ["O", "2i", 0.4523, 0.8907, 0.2677], ["O", "2i", 0.4598, 0.6855, 0.5854]]}}, "values": {"formation_energy_eV_per_atom": -2.082, "energy_above_hull_meV_per_atom": 35, "band_gap_eV": 1.89, "gap_is_direct": true, "least_direct_gap_eV": 1.89, "density_g_per_cm3": 3.27, "volume_Å3_per_atom": 11.81, "magnetic_order": "antiferromagnetic", "kind_of_order_is_decided_in_this_method": true, "net_moment_μB_per_formula_unit": 0.0, "dimensions_of_bonding": 3, "is_polar": false, "nearest_neighbours_Å": {"P–O": 1.52, "Cr–O": 1.54}, "neighbours": {"Cr1 and Cr2": "5 O (1 at 1.54 and 4 at 1.86 to 1.88 Å) [CrO₅ square pyramid]", "P1 and P2": "4 O at 1.52 to 1.55 Å", "O1 and O9": "1 Cr at 1.54 Å", "O2, O3, O4, O5, O6, O7, O8 and O10": "1 P at 1.52 to 1.55 Å and 1 Cr at 1.86 to 1.88 Å (P–O–Cr 129 to 160°)"}, "shortest_distances_of_other_pairs_Å": {"Cr–Cr": 3.96}, "lowest_mixture_of_other_formulas": [{"formula": "CrPO4", "space_group": "Imma", "share_of_atoms": 0.857, "formation_energy_eV_per_atom": -2.47, "structure_is_from": "the Materials Project"}, {"formula": "O2", "share_of_atoms": 0.143}], "energy_above_that_mixture_meV_per_atom": 35}, "notes_on_the_results": {"notes": ["Through its 5 O, each Cr shares corners with 4 P. Through its 4 O, each P shares corners with 4 Cr.", "Another structure of this formula, one from the Materials Project in space group P4/n, lies 8 meV per atom below the crystal. That structure has a formation energy of −2.090 eV per atom and 11.5 Å³ per atom, and is listed with 14 atoms in its primitive cell. On its own mesh of k-points, that structure's gap is 1.9 eV in r²SCAN+U (a full calculation may find another magnetic order, and a gap that differs by about 1 eV).", "Occupations of the d shells' natural orbitals, out of 1 for each spin, with U = 1 eV on Cr: Cr1, majority 0.97, 0.46, 0.45, 0.43, 0.35 and minority 0.39, 0.34, 0.33, 0.31, 0.17; Cr2, majority 0.97, 0.46, 0.45, 0.44, 0.35 and minority 0.39, 0.34, 0.32 × 2, 0.17.", "The electrons with a U may settle in several states, and this is the lowest that a search found in this cell."]}, "run_times": {"relaxation_and_ground_state": ["The learned potential PET-OMat, first guess at the structure, which DFT may not use (28 atoms): 19 s on 4 vCPUs (AMD EPYC).", "r²SCAN+U single point, 48 runs: from 5 s (28 atoms, 36 k-points, light settings) to 72 s (28 atoms, 144 k-points, spin-polarised) on 16 vCPUs (AMD EPYC), summing to 17 min.", "r²SCAN+U search for the lowest filling of the orbitals (28 atoms, 8 k-points, spin-polarised, light settings): 61 s on 4 vCPUs (AMD EPYC).", "r²SCAN+U search for the lowest filling of the orbitals (56 atoms, 6 k-points, spin-polarised, light settings): 17 s on 16 vCPUs (AMD EPYC).", "r²SCAN+U relaxation (28 atoms, 36 k-points, spin-polarised, 7 steps): 25 s on 16 vCPUs (AMD EPYC).", "r²SCAN+U single point with band energies, 2 runs (56 atoms, 72 k-points, spin-polarised): 2.0 min (bands at 82 k-points) and 2.1 min (bands at 77 k-points) on 16 vCPUs (AMD EPYC).", "Together these used 5.8 vCPU-hours."]}}